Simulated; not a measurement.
{"material": "amorphous Al₅₅La₂₉Nb₁₆ oxide", "nominal_atomic_percent": {"Al": 20.68, "La": 10.9, "Nb": 6.02, "O": 62.41}, "how_its_cells_were_made": "The learned potential PET-MAD-S 1.6 cooled 6 melts of about 101 atoms (starting temperature 3600 to 3900 K) at 78 to 86 K/ps, with its pressure corrected to DFT's, to 45% of their starting temperature, and then to 300 K in a few ps. VASP, in r²SCAN+rVV10 without spin, then relaxed each glass's atoms and volume at 0 K. Springs kept the hot anions from pairing. So fast a quench leaves more disorder than a real glass has, and the composition may really crystallise or unmix.", "cell": "Number 4 of 6. One cell's values scatter about the glass's.", "atoms_in_the_cell": {"Al": 21, "La": 11, "Nb": 6, "O": 63}, "structure": {"method": "A learned potential's quench, last relaxed in r²SCAN+rVV10 by our DFT code.", "cubic_cell_side_angstrom": 10.981, "positions_angstrom": {"Al": [[5.45, 1.81, 5.72], [7.5, 9.34, 7.17], [6.52, 4.78, 4.78], [5.45, 2.37, 8.81], [7.32, 10.33, 4.39], [10.14, 4.95, 7.37], [5.69, 8.0, 2.7], [2.47, 8.97, 9.15], [8.0, 6.87, 3.48], [7.64, 6.5, 0.26], [1.6, 10.08, 4.95], [9.8, 8.78, 5.08], [5.07, 10.48, 7.64], [2.24, 2.0, 5.02], [6.01, 0.66, 0.39], [7.94, 3.12, 6.64], [0.23, 2.99, 9.08], [6.89, 8.79, 9.84], [7.99, 0.51, 8.92], [4.95, 5.31, 1.14], [4.41, 6.96, 10.07]], "La": [[4.35, 0.09, 3.07], [10.5, 4.39, 3.86], [10.42, 1.06, 6.55], [10.16, 8.07, 8.99], [3.28, 4.53, 8.21], [8.03, 3.37, 0.21], [2.84, 2.87, 0.54], [8.43, 9.64, 1.52], [0.16, 0.86, 2.82], [2.42, 7.72, 1.89], [4.64, 7.49, 5.68]], "Nb": [[0.0, 5.24, 0.02], [0.0, 0.2, 10.5], [6.68, 5.85, 8.19], [7.83, 2.07, 3.38], [3.19, 4.37, 3.85], [1.25, 7.09, 6.45]], "O": [[0.9, 1.42, 0.58], [1.62, 7.73, 8.18], [8.2, 1.81, 7.76], [3.24, 8.18, 10.51], [5.84, 9.61, 6.31], [6.48, 9.97, 0.17], [2.43, 2.58, 3.22], [6.63, 5.04, 0.86], [9.05, 0.44, 10.4], [5.88, 4.06, 8.49], [8.2, 5.27, 4.13], [4.77, 5.18, 4.44], [2.81, 6.1, 6.42], [8.94, 10.21, 7.97], [1.79, 0.51, 5.96], [9.43, 7.86, 3.65], [8.42, 4.7, 7.21], [4.07, 4.15, 2.08], [10.01, 3.5, 10.22], [10.63, 5.86, 8.77], [3.84, 2.58, 9.38], [7.87, 5.58, 9.61], [0.96, 9.76, 9.68], [1.49, 4.03, 9.75], [6.53, 0.88, 4.68], [4.75, 6.57, 8.32], [0.32, 1.26, 8.88], [6.39, 5.88, 6.31], [6.41, 7.25, 4.15], [6.08, 7.33, 10.38], [6.58, 3.39, 3.45], [6.31, 3.32, 5.96], [4.0, 1.43, 4.92], [10.69, 10.14, 1.14], [8.23, 9.41, 5.55], [3.96, 5.34, 10.62], [4.38, 0.96, 0.92], [8.44, 8.19, 10.57], [4.63, 6.94, 1.69], [7.08, 1.35, 1.65], [2.07, 10.46, 3.29], [5.28, 1.25, 7.4], [7.41, 7.84, 8.11], [8.7, 0.17, 3.49], [0.4, 2.29, 4.69], [8.77, 2.6, 5.14], [10.45, 8.08, 6.55], [9.33, 2.77, 2.42], [0.05, 5.6, 5.94], [10.83, 3.34, 7.42], [7.37, 7.41, 1.87], [10.83, 10.16, 4.8], [9.27, 5.61, 0.77], [6.59, 1.56, 9.92], [0.76, 4.39, 1.46], [6.46, 9.66, 3.02], [2.03, 8.42, 5.33], [3.65, 9.75, 8.19], [6.58, 10.2, 8.64], [2.74, 3.61, 5.61], [4.12, 8.65, 3.39], [2.0, 5.76, 3.53], [0.71, 6.96, 0.18]]}}, "density": {"method": "The volume that VASP's r²SCAN+rVV10 gave after the learned potential's quench.", "known_error": "It was 4% from the measured density (root mean square) in 45 oxide glasses and dense films.", "g_per_cm3": 4.59}, "thermal_conductivity": {"method": "Calculated by the harmonic theory of Allen and Feldman, in r²SCAN+rVV10 without spin, by our plane-wave PAW DFT code. That relaxed the cell's atoms again at its volume, to 0.003 eV/Å, and found its force constants by perturbation theory, at 500 eV and Γ. They were interpolated to 4×4×4 wavevectors, with the long-ranged forces of the Born charges. A mode's diffusivity sums its couplings to the others by the heat flux, and we gave that sum's delta function a Gaussian's standard deviation of 1.2 meV, which is four spacings of the lower half of the modes. The modes have Bose–Einstein statistics, and the structure is frozen at every temperature. Anharmonicity, the long free paths of sound waves, any electrons' heat and a film's interfaces are left out.", "known_error": "It usually reads low, and it failed its check on films. For about 55 bulk oxide glasses at room temperature, it gave a median 0.8 of the measured value, and 0.65 to 1.1 for eight in ten. About a quarter of those were measured as diffusivities, which we multiplied by our own heat capacities. For 19 oxide and nitride films the median was 0.8 too, but that range was 0.5 to 1.6, and it predicted the changes between one laboratory's films no better than assuming none. In–Zn and In–Ga–Zn oxides read 0.45 to 0.75, and no oxide of Hf or Zr could be checked. Other temperatures are nearly unchecked, and the cold values can be much lower still, as Si₃N₄'s was at 100 K.", "at_300_k_w_per_m_k": 0.881, "along_x_y_and_z_at_300_k_w_per_m_k": [0.864, 0.907, 0.871], "by_temperature_w_per_m_k": {"100 K": 0.413, "150 K": 0.588, "200 K": 0.717, "250 K": 0.812, "300 K": 0.881, "400 K": 0.969, "500 K": 1.02, "600 K": 1.05}}, "dielectric_response": {"method": "Perturbation theory in r²SCAN+rVV10 by our DFT code, on a shifted 2×2×2 mesh, with the ions' part from the harmonic modes at Γ. One soft mode can dominate that part in a cell.", "known_error": "These weren't themselves checked against measurements. In 356 oxide cells both constants were a median 2% above those of a method in VASP, whose static constant erred by about 25% against measured oxides. That one was 1.6 to 1.8 times too high for five of nine films with much La or Zr, and only 0.4 to 0.6 of the four highest measured constants, those of Nb₂O₅, SrTa₂O₆, LaLuO₃ and a bismuth borate.", "electronic_dielectric_constant": 3.58, "static_dielectric_constant": 19.8, "mean_born_charges_e": {"Al": 2.84, "La": 4.09, "Nb": 5.22, "O": -2.16}}, "run_times": ["r²SCAN+rVV10 relaxation, perturbation theory with a field and Allen–Feldman sums in our DFT code (101 atoms): 486 s on 16 vCPUs (AMD EPYC)."]}